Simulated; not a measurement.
{"material": "amorphous Al₄₉Si₂₈Hf₂₃ oxynitride with 43% N", "nominal_atomic_percent": {"Al": 20.05, "Hf": 9.41, "N": 25.41, "O": 33.68, "Si": 11.45}, "how_its_cells_were_made": "The learned potential PET-MAD-S 1.6 cooled 6 melts of about 100 atoms (starting temperature 3700 to 4400 K) at 81 to 96 K/ps, with its pressure corrected to DFT's, to 45% of their starting temperature, and then to 300 K in a few ps. VASP, in r²SCAN+rVV10 without spin, then relaxed each glass's atoms and volume at 0 K. Springs kept the hot anions from pairing. So fast a quench leaves more disorder than a real glass has, and the composition may really crystallise or unmix.", "cell": "Number 1 of 6. One cell's values scatter about the glass's.", "atoms_in_the_cell": {"Al": 20, "Hf": 10, "N": 26, "O": 35, "Si": 12}, "structure": {"method": "A learned potential's quench, last relaxed in r²SCAN+rVV10 by our DFT code.", "cubic_cell_side_angstrom": 10.592, "positions_angstrom": {"Al": [[0.3, 4.64, 8.76], [7.41, 1.84, 5.69], [4.77, 8.27, 2.19], [3.01, 3.28, 7.25], [3.05, 0.35, 2.05], [7.83, 5.28, 9.74], [3.79, 8.57, 7.72], [8.67, 3.09, 1.73], [1.25, 8.71, 7.18], [2.19, 6.53, 2.89], [9.51, 9.32, 7.42], [10.15, 7.38, 9.68], [9.4, 6.64, 4.1], [4.54, 2.61, 2.65], [8.27, 6.16, 1.71], [6.63, 4.18, 3.9], [4.56, 4.39, 9.6], [1.89, 5.41, 0.55], [8.77, 10.18, 4.74], [9.38, 6.36, 6.97]], "Hf": [[1.73, 9.76, 4.56], [7.11, 0.58, 2.36], [6.58, 8.38, 7.14], [6.19, 4.87, 7.07], [0.41, 1.56, 6.35], [7.1, 2.1, 9.34], [5.31, 10.12, 4.67], [2.4, 8.7, 10.58], [3.91, 6.64, 5.29], [10.34, 8.75, 2.35]], "N": [[1.21, 10.45, 2.52], [5.54, 5.45, 5.14], [2.9, 0.74, 10.47], [4.93, 1.14, 1.62], [1.22, 4.07, 7.18], [2.04, 1.03, 5.33], [10.32, 0.68, 0.3], [5.94, 5.64, 9.46], [9.19, 0.01, 2.77], [10.15, 5.73, 5.46], [6.37, 8.32, 9.17], [8.4, 7.01, 0.02], [2.69, 2.35, 2.96], [3.56, 1.55, 7.88], [9.02, 9.17, 9.18], [7.06, 0.47, 4.48], [8.86, 1.21, 8.92], [0.22, 9.95, 6.19], [7.55, 6.58, 6.49], [7.64, 5.97, 3.56], [10.45, 2.6, 2.22], [2.32, 9.5, 8.51], [10.46, 7.68, 7.76], [5.0, 9.85, 6.9], [1.56, 4.91, 2.29], [0.92, 1.34, 8.35]], "O": [[1.22, 7.95, 3.5], [5.14, 2.81, 10.14], [9.12, 1.35, 5.67], [3.53, 9.97, 3.73], [4.68, 1.59, 4.37], [7.05, 3.55, 5.65], [2.66, 8.31, 6.13], [3.86, 7.69, 9.45], [2.21, 5.72, 4.96], [7.39, 3.83, 8.57], [3.87, 7.2, 3.37], [5.96, 8.07, 5.0], [4.77, 7.15, 7.13], [0.38, 8.45, 0.35], [10.46, 3.35, 9.85], [2.49, 6.99, 1.11], [2.97, 4.51, 10.16], [9.18, 8.44, 4.19], [3.63, 9.32, 1.37], [5.31, 4.09, 2.77], [0.81, 3.47, 4.58], [7.74, 1.88, 0.72], [8.08, 9.5, 6.44], [3.37, 3.39, 5.56], [9.81, 6.73, 2.35], [0.72, 5.97, 9.89], [5.98, 9.44, 2.79], [9.26, 5.43, 8.49], [8.24, 4.59, 0.85], [5.52, 0.54, 9.4], [5.55, 7.32, 0.96], [7.61, 2.8, 3.12], [6.39, 1.58, 7.28], [4.4, 4.25, 7.8], [7.77, 9.85, 0.54]], "Si": [[6.77, 6.6, 4.89], [5.37, 7.17, 9.95], [7.74, 8.48, 10.09], [3.12, 2.11, 4.64], [10.41, 1.79, 9.54], [0.95, 4.79, 5.58], [1.22, 3.39, 2.9], [5.04, 0.75, 7.74], [4.51, 1.33, 10.58], [8.98, 10.58, 10.13], [2.4, 0.65, 8.81], [10.5, 0.91, 2.03]]}}, "density": {"method": "The volume that VASP's r²SCAN+rVV10 gave after the learned potential's quench.", "known_error": "It was 4% from the measured density (root mean square) in 45 oxide glasses and dense films.", "g_per_cm3": 5.01}, "thermal_conductivity": {"method": "Calculated by the harmonic theory of Allen and Feldman, in r²SCAN+rVV10 without spin, by our plane-wave PAW DFT code. That relaxed the cell's atoms again at its volume, to 0.003 eV/Å, and found its force constants by perturbation theory, at 500 eV and Γ. They were interpolated to 4×4×4 wavevectors, with the long-ranged forces of the Born charges. A mode's diffusivity sums its couplings to the others by the heat flux, and we gave that sum's delta function a Gaussian's standard deviation of 1.4 meV, which is four spacings of the lower half of the modes. The modes have Bose–Einstein statistics, and the structure is frozen at every temperature. Anharmonicity, the long free paths of sound waves, any electrons' heat and a film's interfaces are left out.", "known_error": "It usually reads low, and it failed its check on films. For about 55 bulk oxide glasses at room temperature, it gave a median 0.8 of the measured value, and 0.65 to 1.1 for eight in ten. About a quarter of those were measured as diffusivities, which we multiplied by our own heat capacities. For 19 oxide and nitride films the median was 0.8 too, but that range was 0.5 to 1.6, and it predicted the changes between one laboratory's films no better than assuming none. In–Zn and In–Ga–Zn oxides read 0.45 to 0.75, and no oxide of Hf or Zr could be checked. Other temperatures are nearly unchecked, and the cold values can be much lower still, as Si₃N₄'s was at 100 K.", "at_300_k_w_per_m_k": 0.946, "along_x_y_and_z_at_300_k_w_per_m_k": [0.908, 0.934, 0.996], "by_temperature_w_per_m_k": {"100 K": 0.369, "150 K": 0.573, "200 K": 0.733, "250 K": 0.855, "300 K": 0.946, "400 K": 1.07, "500 K": 1.14, "600 K": 1.18}}, "dielectric_response": {"method": "Perturbation theory in r²SCAN+rVV10 by our DFT code, on a shifted 2×2×2 mesh, with the ions' part from the harmonic modes at Γ. One soft mode can dominate that part in a cell.", "known_error": "These weren't themselves checked against measurements. In 356 oxide cells both constants were a median 2% above those of a method in VASP, whose static constant erred by about 25% against measured oxides. That one was 1.6 to 1.8 times too high for five of nine films with much La or Zr, and only 0.4 to 0.6 of the four highest measured constants, those of Nb₂O₅, SrTa₂O₆, LaLuO₃ and a bismuth borate.", "electronic_dielectric_constant": 3.92, "static_dielectric_constant": 12.6, "mean_born_charges_e": {"Al": 2.87, "Hf": 4.57, "N": -2.49, "O": -2.17, "Si": 3.14}}, "run_times": ["r²SCAN+rVV10 relaxation, perturbation theory with a field and Allen–Feldman sums in our DFT code (103 atoms): 502 s on 16 vCPUs (AMD EPYC)."]}